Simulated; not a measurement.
{"formula": "RbAlF4", "space_group": "P4/mbm", "property": "Seebeck coefficient against doping and temperature", "of": {"carriers": "electrons"}, "method": {"name": "Boltzmann equation at a constant relaxation time, on r²SCAN's bands with spin–orbit coupling", "program": "The DFT code and BoltzTraP2 26.3.1", "known_error": "In our only tests with gaps over 1 eV in r²SCAN, on three oxides and TiCoSb, whose gaps reach 2.2 eV, it fell short of all 14 measured coefficients, typically by a third."}, "notes": ["BoltzTraP2 interpolated the bands from 125 k-points that symmetry leaves distinct, and misses further points near the edges by about 1 meV.", "Each mass is that of one parabolic band with as many electrons and the same conductivity or Seebeck coefficient.", "The values without an axis are for grains of all orientations side by side.", "While one sign of carrier conducts, the coefficient depends on how the relaxation time changes with energy, and not on its length. The second set of values has scattering in proportion to the density of states, which in doped crystals missed measurements by more, nearly always falling short, and sometimes had the wrong sign.", "The highest power factor is sought among the dopings of 10¹⁷ to 10²¹ per cm³ that give the coefficient the carriers' own sign, and leave the Fermi level within 0.5 eV of the gap.", "Doping only moves the Fermi level in the static crystal's bands, which is crude at 10²¹ per cm³. Phonon drag and polarons are left out, and whether the crystal can be so doped or so heated isn't calculated.", "The remaining notes are on the crystal's structure and ground state.", "The gap of a halide in r²SCAN is typically 25 to 35% too narrow, by our tests."], "caution": "Some of these results are doubtful; see the notes after them.", "values": {"net_doping_per_cm3": [1e+18, 1e+19, 1e+20, 1e+21], "seebeck_coefficient_microvolt_per_K": {"300 K": [-405, -214, -68, null], "600 K": [-494, -299, -124, null], "900 K": [-547, -350, -166, null]}, "seebeck_coefficient_with_scattering_by_density_of_states_microvolt_per_K": {"300 K": [-356, -172, -46, null], "600 K": [-447, -253, -90, null], "900 K": [-499, -304, -126, null]}, "seebeck_coefficient_by_axis_microvolt_per_K": {"a": {"300 K": [-404, -214, -68, null], "600 K": [-494, -299, -124, null], "900 K": [-547, -350, -166, null]}, "c": {"300 K": [-405, -214, -68, null], "600 K": [-494, -299, -124, null], "900 K": [-548, -351, -167, null]}}, "conductivity_over_relaxation_time_1e18_per_ohm_m_s": {"300 K": [0.056, 0.56, 5.4, null], "600 K": [0.055, 0.55, 5.4, null], "900 K": [0.054, 0.54, 5.3, null]}, "conductivity_over_relaxation_time_by_axis_1e18_per_ohm_m_s": {"a": {"300 K": [0.055, 0.55, 5.4, null], "600 K": [0.054, 0.54, 5.3, null], "900 K": [0.054, 0.53, 5.3, null]}, "c": {"300 K": [0.056, 0.56, 5.5, null], "600 K": [0.055, 0.55, 5.4, null], "900 K": [0.054, 0.54, 5.3, null]}}, "fermi_level_above_the_conduction_band_bottom_eV": {"300 K": [-0.06, 0.01, 0.15, null], "600 K": [-0.17, -0.04, 0.14, null], "900 K": [-0.3, -0.12, 0.11, null]}, "conductivity_mass_in_electron_masses": {"300 K": [0.51, 0.51, 0.52, null], "600 K": [0.51, 0.52, 0.53, null], "900 K": [0.52, 0.52, 0.53, null]}, "seebeck_mass_in_electron_masses": {"300 K": [0.5, 0.5, 0.51, null], "600 K": [0.5, 0.5, 0.51, null], "900 K": [0.51, 0.51, 0.51, null]}, "highest_power_factor_over_relaxation_time_1e10_W_per_m_K2_s": {"300 K": 3.0, "600 K": 8.3, "900 K": 15}, "doping_at_that_power_factor_per_cm3": {"300 K": 3e+19, "600 K": 9e+19, "900 K": 2e+20}, "seebeck_coefficient_at_that_power_factor_microvolt_per_K": {"300 K": -130, "600 K": -132, "900 K": -132}, "gap_of_these_bands_eV": 8.19}, "structure": {"cell": {"a": 5.112, "c": 6.287}, "sites": [["Rb", "2c", 0, 0.5, 0.5], ["Al", "2a", 0, 0, 0], ["F", "4e", 0, 0, 0.2804], ["F", "4g", 0.2054, 0.7054, 0]], "relaxed_in": "r²SCAN", "starting_structure": "a measured one from the Crystallography Open Database"}, "ground_state": {"method": "r²SCAN", "program": "dft", "energy_above_hull_meV_per_atom": 0, "magnetic_order": "none"}, "notes_on_the_results": {"notes": ["The bands have a gap of 8.19 eV, against a gap of 8.19 eV without spin–orbit coupling.", "Within 0.3 eV of their bottom, the conduction bands have minima at Γ (one valley).", "A null Seebeck coefficient at one doping is where the Fermi level would lie over 0.5 eV beyond the gap, which wasn't calculated."]}, "run_times": {"this_property": ["r²SCAN+SOC single point with band energies, 3 runs (12 atoms, 64 k-points): from 4 s (bands at 17 k-points) to 17 s (bands at 112 k-points) on 16 vCPUs (AMD EPYC), summing to 27 s.", "BoltzTraP2, band interpolation and Boltzmann transport (12 atoms, 13 bands, 125 irreducible k-points): 7 s on 4 vCPUs (AMD EPYC).", "BoltzTraP2, band interpolation and search for valleys (12 atoms, 13 bands, 125 irreducible k-points): 3 s on 4 vCPUs (AMD EPYC).", "Together these used 7.9 vCPU-minutes."]}}